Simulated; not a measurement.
{"formula": "SrGa4Al2", "space_group": "Immm", "property": "plasma frequency and Fermi velocity", "method": {"name": "r²SCAN", "program": "The DFT code and BoltzTraP2 26.3.1", "known_error": "In our tests on 28 metals, its plasma frequencies missed the measured ones by 13% in the median and were mostly too high, most of all in the magnets Fe and FeSn, at 1.7 and 2.6 times the measured."}, "notes": ["BoltzTraP2 interpolated the bands from 278 irreducible k-points. The sums over the Fermi surface are at 300 K, without spin–orbit coupling. The plasma frequency is Drude's, unscreened. All electrons are taken to have one mean free path λ, which isn't calculated. Correlations that make electrons heavier are left out."], "structure": {"cell": {"a": 4.279, "b": 4.294, "c": 15.809}, "sites": [["Sr", "2a", 0, 0, 0], ["Ga", "4i", 0, 0, 0.42], ["Ga", "4j", 0.5, 0, 0.1683], ["Al", "4j", 0.5, 0, 0.3256]], "relaxed_in": "r²SCAN", "starting_structure": "a calculated one from the Alexandria database"}, "values": {"plasma_frequency_eV": 5.0, "rms_fermi_velocity_1e5_m_per_s": 8.14, "resistivity_times_mean_free_path_1e-16_ohm_m2": 17.9, "lowest_plasma_frequency_eV": 2.64, "highest_plasma_frequency_eV": 5.96, "resistivity_times_mean_free_path_along_best_axis_1e-16_ohm_m2": 13.6, "resistivity_times_mean_free_path_along_worst_axis_1e-16_ohm_m2": 47.6}, "ground_state": {"method": "r²SCAN", "program": "dft", "energy_above_hull_meV_per_atom": 78, "magnetic_order": "none"}, "notes_on_the_results": {"notes": ["The plasma frequency is 5.96 eV along a, 5.72 along b and 2.64 along c, with a root mean square of 5.00. On their own k-mesh, these sums have 0.30 states per eV and atom at the Fermi level.", "The resistivity times λ is 13.6 × 10⁻¹⁶ Ω m² along b, 13.8 along a and 47.6 along c, with a harmonic mean of 17.9."]}, "run_times": {"this_property": ["r²SCAN single point with band energies (7 atoms, 320 k-points, bands at 98 k-points): 22 s on 4 vCPUs (AMD EPYC).", "r²SCAN single point with band energies, 2 runs (7 atoms, 320 k-points): 9 s (bands at 320 k-points) and 10 s (bands at 278 k-points) on 16 vCPUs (AMD EPYC).", "BoltzTraP2, band interpolation and Boltzmann transport, 2 runs (7 atoms, 3 bands): 9 s (98 irreducible k-points) and 9 s (278 irreducible k-points) on 4 vCPUs (AMD EPYC).", "Together these used 7.7 vCPU-minutes."]}}